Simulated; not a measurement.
{"formula": "Ti3AlC2", "space_group": "P6_3/mmc", "property": "core-level shift in X-ray photoemission", "of": {"line": "Al 2p", "reference": "aluminium, in space group 225"}, "method": {"name": "r²SCAN without spin–orbit coupling, with a core electron lifted to the Fermi level on one atom in a supercell of 108 atoms, and the valence electrons relaxed (ΔSCF). Our own script subtracts the reference crystal's result", "program": "VASP 6.6.1", "known_error": "In our tests on 43 lines of metals it missed the measured shifts by 0.3 eV on average, and Pd's and Pt's in intermetallics were about 0.6 too high."}, "notes": ["A positive shift is a higher binding energy than the reference's. The initial-state part is from the level's depth in the ground state, and the screening part is positive where the hole is screened less well than in the reference. Satellites, vibrations and surfaces are left out.", "The level's depth is from the crystal's own cell, and the screening part from two runs of the supercell with the same settings, with the hole and without. There the hole's atom is a species of its own, and the others may have softer PAW files.", "The reference was calculated at its measured structure."], "values": {"binding_energy_from_the_fermi_level_eV": 71.81, "binding_energy_shift_eV": -0.89, "initial_state_part_eV": -1.0, "screening_part_eV": 0.11, "counted_from": "the Fermi level", "reference_counted_from": "the Fermi level"}, "structure": {"cell": {"a": 3.069, "c": 18.631}, "sites": [["Ti", "2a", 0, 0, 0], ["Ti", "4f", "1/3", "2/3", 0.1271], ["Al", "2b", 0, 0, 0.25], ["C", "4f", "1/3", "2/3", 0.5694]], "relaxed_in": "r²SCAN", "starting_structure": "a calculated one from the Materials Project"}, "ground_state": {"method": "r²SCAN", "program": "our DFT code", "energy_above_hull_meV_per_atom": 0, "magnetic_order": "none"}, "run_times": {"this_property": ["VASP, r²SCAN ground state with its core levels, 2 runs: 12 s (1 atom, 23×23×23 k-mesh) and 82 s (12 atoms, 768 k-points) on 16 vCPUs (AMD EPYC).", "VASP, r²SCAN ΔSCF core-level binding energy from a ground state and a core-hole run, 2 runs: 77 s (27 atoms, 4×4×4 k-mesh) and 24 min (108 atoms, 32 k-points) on 16 vCPUs (AMD EPYC).", "Together these used 7.1 vCPU-hours.", "Its runs, timed or not, include those on its reference."]}}